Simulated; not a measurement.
{"subject": "Segregation of B to the coincidence interface of Ir(111) with N-terminated TiN(111)", "series": ["Guests at the coincidence interface of Ir(111) with N-terminated TiN(111), in which the guest changes", "B at the interfaces of Ir (fcc), in which the other material or the faces that meet changes"], "method": "Plane-wave PAW r²SCAN, at a cutoff of 570 eV, with no spin–orbit coupling, zero-point energy or entropy. The periodic cell has 184 sites and one guest for every 1.02 nm² of the interface, 10.9 Å from its images. Its size is fixed, and its second interface, whose atoms are held, is 12.8 Å away across the Ir. The learned potential PET-MAD proposed forms at the interface from 106 starts. r²SCAN relaxed 9 of those forms, mostly the likeliest to be lowest. The perfect crystal, in a cell of 108 sites, was searched likewise. The starts had the guest both on sites and in holes, and an atom that it replaces goes to the perfect crystal. A guest beside a vacancy wasn't tried, and a large one may lie lower there. Nor was it tried on the sites of the TiN or inside that, where it may lie lower. Relaxations ran to 0.015 eV/Å, looser than the program's default, on 4 k-points with a Gaussian smearing of 0.25 eV. Each energy is a single point on 25 k-points, at a smearing of 0.15 eV, with a search for lower electronic states, extrapolated to no smearing. In those the program solves a few k-points and interpolates to the rest, which isn't its default, and the search's trials take a coarser mesh. The other cells' meshes are about as dense. The other methods are such single points on r²SCAN's lowest structures, scaled to their own volume of Ir: PBEsol (480 eV, lengths × 0.9959) and RPBE (480 eV, lengths × 1.011). Neighbours are an element's atoms up to 1.25 times as far as its nearest. A segregation energy is a form's energy less that of the guest's lowest form in the perfect crystal, so a negative one means that the interface binds it. Whether the guest would dissolve or precipitate isn't tested.", "known_errors": "In our tests on 6 cases at interfaces, twice the area moved the lowest segregation energy by 0.04 eV on average (8% of the mean size, and at most 0.11 eV), and the change in the work of separation by 0.07 eV on average (8% of the mean size, and at most 0.18 eV). Harder searches on other potentials found a form over 0.05 eV lower, in the bulk or at the interface, in none of 20 random cases, and on the faces in 4 of 20. None of those tests had a compound wire or SiO2. ", "lab_check": "Too few measurements could be compared to pass or fail our segregation energies at interfaces. Against the only one, a loosely measured enthalpy at Al's interface with Al₂O₃, r²SCAN bound the guest too weakly, by 57% of the measured size.", "clean_interface": {"method": "r²SCAN", "surface_cells_of_wire_and_partner": [16, 13], "angle_between_their_shortest_lattice_vectors_deg": 13.9, "wire_strain_percent": 0, "partner_principal_strains_percent": [0.8, 0.8], "wire_thickness_A": 12.8, "partner_thickness_A": 8.9, "wire_atoms_in_a_full_layer": 16, "wire_atoms_added_at_the_interface": -3, "wires_outer_layers": [{"atoms": 13, "spacing_from_the_partners_first_layer_A": 1.87}], "pairs_across_the_interface": {"Ir-N": {"shortest_A": 1.98, "within_2.54_A": {"pairs_per_nm2": 12.7, "mean_A": 2.0}}, "Ir-Ti": {"shortest_A": 2.95, "within_3.61_A": {"pairs_per_nm2": 29.3, "mean_A": 3.27}}}, "work_of_separation_J_m2": 2.52, "parted_face": "The faces keep the interface's own arrangement or number of atoms, so they aren't both perfect.", "work_of_adhesion_against_a_perfect_face_J_m2": 1.86, "work_of_parting_one_layer_within_the_wire_J_m2": 4.74, "found_by": "learned potentials' searches over translations and the number of the wire's atoms, with the lowest forms relaxed in r²SCAN. The orientation and termination were chosen, and the interface was kept sharp."}, "in_the_perfect_crystal": [{"form": "interstitial", "r²SCAN": {"nearest_site_of_the_clean_cell_A": 1.92, "guest_to_neighbours_A": {"Ir": [2.05, 2.05, 2.05, 2.05, 2.05, 2.05]}, "guest_Voronoi_volume_A3": 8.6, "largest_move_of_the_host_A": 0.13, "guest_Bader_charge_e": 0.39}}, {"form": "in place of Ir", "r²SCAN": {"site_without_the_guest": {"neighbours": "12 Ir at a mean 2.72 Å", "Voronoi_volume_A3": 14.2}, "guest_off_that_site_A": 1.4, "guest_to_neighbours_A": {"Ir": [2.04, 2.04, 2.04, 2.04, 2.45]}, "guest_Voronoi_volume_A3": 12.5, "largest_move_of_the_host_A": 0.07, "guest_Bader_charge_e": 0.48, "above_the_lowest_eV": 0.61}}], "at_the_interface": [{"form": "in place of Ir, 0.6 Å from the plane", "such_places_per_nm2": 0.98, "r²SCAN": {"site_without_the_guest": {"neighbours": "1 N at a mean 2.04 Å and 6 Ir at a mean 2.70 Å", "Voronoi_volume_A3": 15.8}, "guest_off_that_site_A": 1.22, "guest_to_neighbours_A": {"N": [1.37]}, "guest_Voronoi_volume_A3": 16.3, "largest_move_of_the_host_A": 0.57, "guest_Bader_charge_e": 1.34, "segregation_energy_eV": -1.68}}, {"form": "in place of Ir, 0.6 Å from the plane", "such_places_per_nm2": 0.98, "r²SCAN": {"site_without_the_guest": {"neighbours": "1 N at a mean 1.98 Å and 7 Ir at a mean 2.71 Å", "Voronoi_volume_A3": 15.8}, "guest_off_that_site_A": 1.02, "guest_to_neighbours_A": {"N": [1.45]}, "guest_Voronoi_volume_A3": 13.2, "largest_move_of_the_host_A": 0.46, "guest_Bader_charge_e": 1.17, "segregation_energy_eV": -1.6}}, {"form": "in place of Ir, 0.5 Å from the plane", "such_places_per_nm2": 0.98, "r²SCAN": {"site_without_the_guest": {"neighbours": "1 N at a mean 2.00 Å and 8 Ir at a mean 2.73 Å", "Voronoi_volume_A3": 14.3}, "guest_off_that_site_A": 1.3, "guest_to_neighbours_A": {"N": [1.44]}, "guest_Voronoi_volume_A3": 12.0, "largest_move_of_the_host_A": 0.34, "guest_Bader_charge_e": 1.18, "segregation_energy_eV": -1.47}}, {"form": "interstitial, 1.5 Å from the plane", "such_places_per_nm2": 0.98, "r²SCAN": {"nearest_site_of_the_clean_cell_A": 1.92, "guest_to_neighbours_A": {"Ir": [2.03, 2.07, 2.08, 2.42, 2.45], "N": [2.72, 3.12]}, "guest_Voronoi_volume_A3": 14.0, "largest_move_of_the_host_A": 0.35, "guest_Bader_charge_e": 0.52, "segregation_energy_eV": -1.34}}, {"form": "interstitial, 1.5 Å from the plane", "such_places_per_nm2": 0.98, "r²SCAN": {"nearest_site_of_the_clean_cell_A": 1.12, "guest_to_neighbours_A": {"Ir": [1.98, 2.03, 2.14, 2.2, 2.23]}, "guest_Voronoi_volume_A3": 11.1, "largest_move_of_the_host_A": 0.97, "guest_Bader_charge_e": 0.65, "segregation_energy_eV": -1.1}}, {"form": "interstitial, 1.8 Å from the plane", "such_places_per_nm2": 0.98, "r²SCAN": {"nearest_site_of_the_clean_cell_A": 1.8, "guest_to_neighbours_A": {"Ir": [2.0, 2.03, 2.04, 2.05, 2.28]}, "guest_Voronoi_volume_A3": 11.9, "largest_move_of_the_host_A": 0.23, "guest_Bader_charge_e": 0.46, "segregation_energy_eV": -1.08}}, {"form": "in place of Ir, 0.3 Å from the plane (the tightest site)", "such_places_per_nm2": 0.98, "r²SCAN": {"site_without_the_guest": {"neighbours": "1 N at a mean 1.98 Å and 9 Ir at a mean 2.73 Å", "Voronoi_volume_A3": 13.6}, "guest_off_that_site_A": 1.14, "guest_to_neighbours_A": {"N": [1.38]}, "guest_Voronoi_volume_A3": 11.9, "largest_move_of_the_host_A": 0.2, "guest_Bader_charge_e": 1.19, "segregation_energy_eV": -0.72}}, {"form": "off its site, 1.9 Å from the plane, with one Ir site (the roomiest) left empty 1.6 Å away", "such_places_per_nm2": 0.98, "r²SCAN": {"site_without_the_guest": {"neighbours": "10 Ir at a mean 2.68 Å", "Voronoi_volume_A3": 15.8}, "guest_off_that_site_A": 1.55, "guest_to_neighbours_A": {"Ir": [1.98, 2.14, 2.16, 2.23]}, "guest_Voronoi_volume_A3": 15.4, "largest_move_of_the_host_A": 0.55, "guest_Bader_charge_e": 0.59, "segregation_energy_eV": -0.62}}], "lowest_form": {"segregation_energy_eV": {"r²SCAN": -1.68, "PBEsol": -1.53, "RPBE": -1.47}, "agreement": "The methods agree on the sign. In r²SCAN, PBEsol and RPBE the interface binds the guest. They span 0.21 eV, or 12% of the largest."}, "cohesion": {"method": "The cell is parted between its two materials by 13 Å of vacuum, with a dipole correction, and relaxed. The change in the work of separation is the guest's energy on the faces less that in its lowest form at the interface (Rice and Wang's measure), so a positive one strengthens it and a negative one embrittles it. This is ideal brittle parting, with no plasticity, and it matters only as far as the guest gathers there. r²SCAN relaxed 4 of the potential's forms on the faces. Some places that would also draw an added Ir atom out of the perfect crystal aren't counted for an added guest. The two materials stay joined at the cell's second interface.", "lab_check": "This sort missed its lab check, of the sign of a guest's effect on adhesion. With the guest in the lowest form that counted on either face, r²SCAN (in some cases r²SCAN+rVV10) had the right sign in 12 of 13 cases where it lowers a measured adhesion, and in 6 of 11 where it raises one (3 of 11 before we found values on oxides' faces unsound, and stopped counting them). With the guest kept on the wire's face those were 9 of 13 and 9 of 11. Most of the measurements are loose, and a bare face can be far more reactive than a real one.", "with_the_guest_on_the_face_of_the_wire": {"form": "added, 0.4 Å beyond the outermost plane of the face of Ir", "r²SCAN": {"guest_to_neighbours_A": {"Ir": [1.94, 1.94, 2.11]}, "largest_move_of_the_host_A": 0.55, "guest_Bader_charge_e": 0.73, "change_in_work_function_eV": 0.1, "segregation_energy_eV": -2.0}, "change_in_work_of_separation_eV_per_guest": {"r²SCAN": -0.32, "PBEsol": -0.35, "RPBE": -0.25}, "at_this_coverage": {"r²SCAN": {"J_m2": -0.05, "percent_of_the_clean_work": -2.0}}, "agreement": "The methods agree on the sign. In r²SCAN, PBEsol and RPBE it lowers the work of this parting, which isn't the easiest. They span 0.10 eV, or 29% of the largest."}, "with_the_guest_on_the_face_of_the_other_material": {"form": "added, 0.3 Å beyond the outermost plane of the face of TiN", "r²SCAN": {"guest_to_neighbours_A": {"N": [1.49, 1.49, 1.49]}, "largest_move_of_the_host_A": 0.3, "guest_Bader_charge_e": 2.19, "change_in_work_function_eV": -0.57, "segregation_energy_eV": -2.45}, "change_in_work_of_separation_eV_per_guest": {"r²SCAN": -0.77, "PBEsol": -1.58, "RPBE": -0.76}, "at_this_coverage": {"r²SCAN": {"J_m2": -0.12, "percent_of_the_clean_work": -4.8}}, "agreement": "The methods agree on the sign. In r²SCAN, PBEsol and RPBE it lowers the work of separation of the interface. They span 0.82 eV, or 52% of the largest."}}, "structure": {"about": "The lowest form at the interface, relaxed in r²SCAN, in Å, from the guest outwards. The interface is normal to z.", "cell": [[10.875, 0.0, 0.0], [-5.437, 9.418, 0.0], [0.025, 1.084, 21.751]], "atoms": "B 0.00 0.00 0.00; N -0.01 -0.01 1.37; Ir 0.02 0.02 -1.91; Ti 0.48 -1.74 2.47; Ti 1.23 1.29 2.49; Ti -1.75 0.41 2.48; Ir -0.22 -3.16 -0.31; Ir -2.62 1.79 -0.32; Ir 2.88 1.40 -0.31; N 2.87 0.77 1.57; N -2.14 2.10 1.58; N 0.84 2.92 1.51; N -0.79 -2.92 1.58; N 2.10 -2.22 1.52; N -2.99 -0.74 1.52; Ir -2.63 0.07 -2.44; Ir 1.30 -2.30 -2.44; Ir -1.37 -2.31 -2.44; Ir 1.40 2.29 -2.45; Ir -1.29 2.39 -2.45; Ir 2.74 -0.03 -2.44; Ir -3.82 -0.74 -0.30; Ir 2.58 -2.94 -0.30; Ir 1.28 3.70 -0.29; N -0.43 1.66 3.81; N 1.65 -0.51 3.81; N -1.28 -1.22 3.81; Ti 3.31 -0.94 2.47; Ti -0.87 3.35 2.47; Ti -2.50 -2.44 2.47; Ir -3.00 -3.26 -0.29; Ir -1.32 4.24 -0.30; Ir 4.34 -0.96 -0.30; Ir 0.01 -1.53 -4.67; Ir -1.31 0.81 -4.67; Ir 1.38 0.79 -4.67; Ti -0.01 -0.02 4.99; N 2.47 2.40 3.86; N 0.82 -3.40 3.85; N -3.38 0.94 3.85; Ti 4.13 1.95 2.57; Ti -3.79 2.59 2.56; Ti 2.07 4.14 2.52; Ti 2.54 -3.90 2.52; Ir -4.07 -2.32 -2.46; Ti -4.66 -0.29 2.52; Ir -0.02 -4.69 -2.48; Ir -4.04 2.40 -2.48; Ir 4.09 -2.35 -2.47; N 4.96 -1.48 1.53; N -5.08 1.44 1.66; Ir -5.32 1.55 -0.31; Ir -2.67 -1.53 -4.66; Ir 2.72 -1.54 -4.66; Ir 0.04 3.15 -4.66; Ir -4.10 4.04 -0.32; Ti -2.07 2.15 5.04; Ti 2.89 0.67 5.06; Ti -0.87 -2.91 5.02; Ti 0.82 2.90 5.04; Ti -2.98 -0.74 5.01; Ti 2.07 -2.24 5.03; Ir -5.37 -0.01 -2.46; Ir 2.73 -4.64 -2.47; N 0.40 4.57 3.83; Ir -2.74 -4.71 -2.47; N 4.56 0.21 3.87; N 3.74 -2.69 3.84; N -2.52 3.83 3.86; N -2.12 -4.11 3.86; N -4.18 4.28 1.66; Ir -4.02 0.81 -4.68; Ir -1.34 -3.89 -4.67; Ir 1.37 -3.89 -4.68; Ir -2.68 3.17 -4.67; N 4.20 -4.38 1.52; Ir 4.11 0.79 -4.66; Ir 2.75 3.15 -4.68; N -1.69 0.46 6.20; N 0.38 -1.73 6.19; N 1.23 1.17 6.22; Ti 5.42 -3.15 2.55; Ir -1.33 -0.75 -6.89; Ir 1.39 -0.76 -6.89; Ir 0.04 1.61 -6.89; N -2.55 -2.43 6.21; N 3.32 -1.01 6.25; N -0.87 3.36 6.26; Ti 4.95 -1.49 5.06; Ti -5.05 1.43 5.08; Ir 4.10 -3.90 -4.68; Ir 5.47 -1.55 -4.68; N -5.47 3.12 3.90; Ir 0.02 -3.10 -6.90; Ir -6.75 2.34 -2.48; Ir -2.68 1.60 -6.91; Ir 2.75 1.59 -6.89; Ir 5.47 -4.68 -2.47; Ti -1.30 -1.23 7.52; N 2.04 4.09 6.25; Ti -0.42 1.62 7.56; Ti 1.66 -0.61 7.55; N 4.15 1.90 6.28; N -3.78 2.64 6.25; N -4.64 -0.26 6.24; N 2.49 -3.90 6.26; Ir -5.40 3.16 -4.70; Ti -4.19 4.31 5.08; Ir -6.86 3.86 -0.31; Ti 4.17 -4.39 5.05; N 6.66 -1.94 3.83; Ti -5.82 4.82 2.56; Ir -2.69 -3.10 -6.91; Ir -4.05 -0.76 -6.91; Ir 4.10 -0.77 -6.90; Ir 2.75 -3.11 -6.92; Ir -1.31 3.95 -6.91; Ir 1.40 3.95 -6.92; N 7.09 -3.59 1.52; N -7.10 3.64 1.66; Ti -3.33 1.02 7.57; Ti 2.46 2.30 7.63; Ti 0.73 -3.43 7.59; N -0.01 -0.10 8.44; Ti 0.36 4.53 7.56; N 5.40 -3.17 6.26; Ti 3.75 -2.71 7.56; Ti -2.55 3.86 7.56; Ir -5.40 1.58 -6.87; Ti -2.23 -4.12 7.57; Ir -4.03 3.96 -6.89; Ti 4.62 0.23 7.63; N -2.92 -0.70 8.45; N -0.95 -2.91 8.45; N -2.04 2.15 8.51; N 2.89 0.56 8.53; N 2.02 -2.29 8.51; N 0.81 2.82 8.56; Ir 0.01 0.05 -9.12; Ir 6.82 -3.90 -4.69; Ir 5.47 -3.12 -6.91; Ti 7.05 -3.61 5.04; Ir 2.71 0.06 -9.09; Ti -7.16 3.60 5.08; Ir -1.33 2.37 -9.10; Ir 1.37 -2.29 -9.13; Ir -1.32 -2.32 -9.14; Ir -2.70 0.00 -9.13; Ir 1.41 2.42 -9.13; N -5.90 4.80 6.24; Ti -5.54 3.15 7.65; N -4.96 1.48 8.53; N 5.00 -1.46 8.57; N -1.30 5.03 8.73; Ir 0.06 -4.66 -9.11; Ir -4.01 2.37 -9.12; Ir -4.04 -2.35 -9.13; Ir 4.08 -2.34 -9.13; Ti 6.66 -1.91 7.59; Ir -6.77 3.95 -6.88; Ir 0.04 -0.38 10.43; N -4.27 4.32 8.56; Ir -5.41 -0.01 -9.09; Ir -2.64 -4.68 -9.13; Ir 2.75 -4.67 -9.10; Ir 1.37 2.03 10.40; Ir -1.41 1.91 10.43; Ir 2.73 -0.29 10.42; Ir -2.70 -0.51 10.43; Ir 1.49 -2.70 10.42; Ir -1.22 -2.81 10.43; Ir 0.05 4.27 10.47; Ir -4.12 1.78 10.42; Ir 4.15 1.91 10.58; Ir -6.72 2.40 -9.07; N 7.01 -3.59 8.51; Ir 4.14 -2.82 10.47; Ir -2.62 4.27 10.47; Ir 5.49 -4.68 -9.11; Ir 2.96 4.23 10.43; Ir 5.43 -0.56 10.40; N -7.27 3.64 8.54; Ir -5.22 4.25 10.40; Ir 6.92 -2.92 10.43"}, "run_times": ["relaxations with the learned potential PET-MAD, which propose the guest's sites, 3 runs (108 to 184 atoms): 107 to 832 s each on 16 vCPUs (AMD EPYC).", "r²SCAN relaxation, 3 runs (108 to 109 atoms): 135 to 345 s each on 8 vCPUs (AMD EPYC).", "r²SCAN single point, with a search for lower electronic states, in the DFT code, 8 runs (108 to 185 atoms): 302 to 2,111 s each on 16 vCPUs (AMD EPYC, Intel Xeon).", "PBEsol stresses of the perfect crystal, for its lattice, in the DFT code (1 atoms): 5 s on 16 vCPUs (AMD EPYC).", "PBEsol single point, with a search for lower electronic states, in the DFT code (109 atoms): 189 s on 16 vCPUs (AMD EPYC).", "PBEsol single point, with a search for lower electronic states, in the DFT code, 7 runs (108 to 185 atoms): 21 to 62 s each on one H200.", "RPBE stresses of the perfect crystal, for its lattice, in the DFT code (1 atoms): 5 s on 16 vCPUs (AMD EPYC).", "RPBE single point, with a search for lower electronic states, in the DFT code (109 atoms): 202 s on 16 vCPUs (AMD EPYC).", "RPBE single point, with a search for lower electronic states, in the DFT code, 7 runs (108 to 185 atoms): 22 to 43 s each on one H200.", "r²SCAN relaxation, 13 runs (184 to 185 atoms): 303 to 867 s each on 16 vCPUs (AMD EPYC, Intel Xeon).", "r²SCAN relaxation, 9 runs (184 to 185 atoms): 16 to 26 s each on one H200.", "r²SCAN single point, with a search for lower electronic states, in the DFT code, 8 runs (184 to 185 atoms): 52 to 96 s each on one H200."]}